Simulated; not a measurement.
{"formula": "MgSiP2", "space_group": "I-42d", "property": "point defect", "of": {"defect": "P on Si's site"}, "method": {"name": "r²SCAN supercell at one k-point, searched from several starting structures in PBEsol, corrected for its size, and set against HSE06's band edges", "program": "VASP 6.6.1, with our DFT code for the band edges and the permittivity, and pydefect 0.10.1 for the correction", "known_error": "This sort of defect wasn't checked systematically, but donors' levels deeper than 0.1 eV were 0.4 eV from measured ones on average, and anion vacancies' 0.6 eV; formation energies were 0.5 eV off for Schottky and Frenkel pairs, nearly all in halides, and a like calculation of neutral oxygen vacancies was 0.8 eV off."}, "notes": ["Charges from +1 to −1 were calculated, in a supercell of 48 atoms whose images lie 10.4 Å apart. There, at one mean-value k-point, away from Γ, VASP relaxed ten defect structures with PBEsol, and then, with r²SCAN, the best at each charge that the defect held. A relaxation stops, often at its first step in the second functional, once it is predicted to gain under 4 meV more in the first or 8 meV in the second, and that gain is counted. One that runs out of steps may have up to 50 meV left. The size correction (after Kumagai and Oba) uses a static permittivity of 10.0 to 10.4 by axis.", "The remaining notes are on the crystal's structure and ground state.", "The gap in r²SCAN is typically 20 to 30% too narrow, by our tests."], "caution": "Some of these results are doubtful; see the notes after them.", "structure": {"cell": {"a": 5.722, "c": 10.192}, "sites": [["Mg", "4a", 0, 0, 0], ["Si", "4b", 0, 0, 0.5], ["P", "8d", 0.2927, 0.25, 0.125]], "relaxed_in": "r²SCAN", "starting_structure": "a calculated one from the Open Quantum Materials Database"}, "values": {"host_band_gap_eV": 2.0, "stable_charges": [1, -1], "further_charges_may_be_stable": true, "transition_levels": [{"charges": "+1/-1", "above_valence_band_eV": 1.95, "below_conduction_band_eV": 0.05}], "formation_energy_with_fermi_level_at_valence_band_top_eV": {"+1": -0.31, "-1": 3.59}, "formation_energy_with_fermi_level_in_mid_gap_eV": 0.69, "growth_for_these_energies": {"favours_the_defect": "most", "chemical_potentials_from_elements_at_0_K_eV": {"P": -0.19, "Si": -0.48}, "in_equilibrium_with": ["solid Mg₃P₂ from the Materials Project", "solid MgP₄ from the Materials Project"]}, "opposite_growth": {"chemical_potentials_from_elements_at_0_K_eV": {"P": -0.55, "Si": 0.0}, "in_equilibrium_with": ["elemental Si", "solid Mg₃P₂ from the Materials Project"], "adds_to_formation_energy_eV": 0.85}}, "ground_state": {"method": "r²SCAN", "program": "our DFT code", "energy_above_hull_meV_per_atom": 0, "magnetic_order": "none"}, "notes_on_the_results": {"notes": ["Aligned by the mean electrostatic potential, HSE06's valence-band top lies 0.31 eV below r²SCAN's, and its conduction-band bottom 0.06 eV above r²SCAN's, whose gap is 1.62 eV with the supercell's settings. Unless it is said below, a deep level stays put while those edges move, so its depth changes by that edge's shift.", "The level (+1/−1) takes more than one electron at once, but there the charge 0 lies 0.00 eV higher by a hydrogen-like estimate, so near that a negative U isn't shown.", "At a charge of +1, it has 4 P at 2.21 Å, where Si had 4 P at 2.25 Å. At a charge of −1, it has 3 P at 2.20 Å, where Si had 4 P at 2.25 Å, and lies 1.3 Å off the site.", "With the Fermi level less than 0.31 eV above the valence-band top its energy is below zero, so it would form until it had pushed the Fermi level back.", "The level (+1/−1) lies so near the conduction-band bottom that the charge −1 may not be stable. Only the nearest neighbours are listed, so longer bonds may be left out."]}, "run_times": {"this_property": ["Our DFT code, r²SCAN single point (8 atoms, 75 k-points): 5 s on 4 vCPUs (AMD EPYC).", "Our DFT code, HSE06 single point with band energies (8 atoms, 75 k-points, bands at 4 k-points): 31 s on 16 vCPUs (AMD EPYC).", "Our DFT code, r²SCAN single point with band energies (8 atoms, 5×5×5 k-mesh, bands at 4 k-points): 7 s on 4 vCPUs (AMD EPYC).", "Our DFT code, r²SCAN DFPT Γ-point phonons, permittivity and Born charges with their ground state (8 atoms, 5×5×5 k-mesh, 5×5×5 k-mesh for the density and further k-points of its own for the field's response): 1.8 min on 4 vCPUs (Intel Xeon).", "pydefect, finite-size charge corrections, 9 runs: 2 s each on 4 vCPUs (AMD EPYC), summing to 18 s.", "Its runs, timed or not, include those on the perfect crystal, and any on an element, but not those behind its hull of competing phases."]}}